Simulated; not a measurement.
{"material": "amorphous Ta₇₄Al₁₆Zr₁₀ oxide", "nominal_atomic_percent": {"Al": 4.86, "O": 69.6, "Ta": 22.49, "Zr": 3.04}, "how_its_cells_were_made": "The learned potential PET-MAD-S 1.6 cooled 6 melts of about 102 atoms (starting temperature 4100 to 4500 K) at 91 to 99 K/ps, with its pressure corrected to DFT's, to 45% of their starting temperature, and then to 300 K in a few ps. VASP, in r²SCAN+rVV10 without spin, then relaxed each glass's atoms and volume at 0 K. Springs kept the hot anions from pairing. So fast a quench leaves more disorder than a real glass has, and the composition may really crystallise or unmix.", "cell": "Number 2 of 6. One cell's values scatter about the glass's.", "atoms_in_the_cell": {"Al": 5, "O": 71, "Ta": 23, "Zr": 3}, "structure": {"method": "A learned potential's quench, last relaxed in r²SCAN+rVV10 by our DFT code.", "cubic_cell_side_angstrom": 11.425, "positions_angstrom": {"Al": [[0.0, 6.96, 1.51], [9.08, 0.37, 8.19], [2.98, 6.82, 6.84], [1.02, 0.83, 0.87], [6.08, 7.11, 6.97]], "O": [[7.82, 0.89, 3.44], [4.96, 9.36, 1.85], [11.35, 9.19, 5.62], [2.05, 7.34, 5.5], [5.22, 10.02, 9.23], [8.28, 7.79, 10.17], [5.58, 4.94, 10.09], [4.05, 3.47, 0.58], [10.53, 5.92, 10.55], [5.84, 0.82, 1.45], [0.64, 8.04, 0.3], [1.28, 2.27, 7.39], [6.33, 4.53, 7.33], [0.41, 3.19, 4.91], [0.97, 9.78, 8.4], [3.9, 7.23, 3.17], [10.87, 5.66, 4.68], [1.69, 5.06, 11.36], [3.42, 6.61, 9.83], [5.34, 0.24, 3.92], [8.95, 1.17, 1.06], [9.6, 10.18, 7.64], [4.85, 11.34, 6.73], [7.18, 7.38, 2.72], [7.22, 3.21, 2.44], [2.78, 9.22, 10.41], [5.65, 5.29, 2.79], [3.91, 4.61, 4.48], [10.19, 7.07, 7.33], [4.5, 2.62, 2.79], [3.13, 3.61, 9.56], [9.53, 3.57, 11.28], [7.31, 0.18, 8.15], [9.72, 10.3, 3.18], [1.11, 6.9, 2.88], [9.36, 0.64, 9.89], [3.74, 9.39, 4.71], [6.02, 2.87, 5.13], [1.95, 5.57, 7.53], [4.52, 0.9, 10.17], [4.62, 6.19, 6.43], [5.39, 7.77, 11.13], [5.59, 2.26, 8.3], [10.07, 1.41, 7.21], [10.78, 8.33, 9.44], [0.36, 3.92, 9.33], [1.14, 0.24, 5.54], [1.94, 4.23, 2.8], [7.12, 5.98, 0.64], [10.29, 0.92, 4.63], [9.85, 7.65, 1.97], [6.82, 9.7, 3.99], [0.6, 10.94, 11.2], [3.55, 3.46, 6.96], [0.57, 2.45, 0.35], [5.95, 8.73, 6.33], [3.41, 8.23, 7.8], [3.94, 5.82, 1.12], [7.72, 9.81, 1.5], [9.06, 8.08, 4.66], [6.7, 2.49, 10.8], [8.33, 5.33, 4.32], [7.7, 6.62, 6.59], [8.04, 5.48, 9.23], [10.15, 3.1, 2.93], [0.07, 0.6, 2.36], [8.34, 2.85, 8.92], [1.54, 9.6, 3.17], [5.85, 7.33, 8.7], [2.8, 0.9, 0.98], [11.05, 5.16, 1.6]], "Ta": [[1.91, 3.83, 8.18], [3.84, 4.4, 2.6], [0.9, 9.32, 10.4], [6.22, 10.55, 2.36], [9.2, 6.49, 5.51], [4.4, 1.6, 0.42], [4.22, 8.42, 9.44], [2.35, 8.01, 3.82], [3.47, 5.07, 10.81], [5.27, 10.09, 5.3], [0.07, 1.67, 6.04], [9.67, 1.26, 2.81], [11.4, 4.11, 11.21], [8.56, 2.04, 10.82], [4.9, 4.2, 6.06], [10.98, 9.03, 7.45], [6.67, 3.63, 8.99], [0.12, 4.41, 3.47], [6.75, 6.59, 10.32], [5.52, 0.33, 8.43], [8.65, 8.74, 2.84], [6.22, 1.99, 3.5], [9.58, 6.77, 9.29]], "Zr": [[0.14, 10.59, 4.14], [5.35, 7.28, 1.78], [7.59, 5.15, 2.48]]}}, "density": {"method": "The volume that VASP's r²SCAN+rVV10 gave after the learned potential's quench.", "known_error": "It was 4% from the measured density (root mean square) in 45 oxide glasses and dense films.", "g_per_cm3": 6.35}, "thermal_conductivity": {"method": "Calculated by the harmonic theory of Allen and Feldman, in r²SCAN+rVV10 without spin, by our plane-wave PAW DFT code. That relaxed the cell's atoms again at its volume, to 0.003 eV/Å, and found its force constants by perturbation theory, at 500 eV and Γ. They were interpolated to 4×4×4 wavevectors, with the long-ranged forces of the Born charges. A mode's diffusivity sums its couplings to the others by the heat flux, and we gave that sum's delta function a Gaussian's standard deviation of 1.1 meV, which is four spacings of the lower half of the modes. The modes have Bose–Einstein statistics, and the structure is frozen at every temperature. Anharmonicity, the long free paths of sound waves, any electrons' heat and a film's interfaces are left out.", "known_error": "It usually reads low, and it failed its check on films. For about 55 bulk oxide glasses at room temperature, it gave a median 0.8 of the measured value, and 0.65 to 1.1 for eight in ten. About a quarter of those were measured as diffusivities, which we multiplied by our own heat capacities. For 19 oxide and nitride films the median was 0.8 too, but that range was 0.5 to 1.6, and it predicted the changes between one laboratory's films no better than assuming none. In–Zn and In–Ga–Zn oxides read 0.45 to 0.75, and no oxide of Hf or Zr could be checked. Other temperatures are nearly unchecked, and the cold values can be much lower still, as Si₃N₄'s was at 100 K.", "cautions": ["Some of these results are doubtful; see the notes after them."], "at_300_k_w_per_m_k": 0.667, "along_x_y_and_z_at_300_k_w_per_m_k": [0.648, 0.699, 0.654], "by_temperature_w_per_m_k": {"100 K": 0.356, "150 K": 0.473, "200 K": 0.556, "250 K": 0.619, "300 K": 0.667, "400 K": 0.732, "500 K": 0.771, "600 K": 0.796}, "notes_on_the_results": {"cautions": ["In this cell, some interpolated modes away from Γ are imaginary, and are left out."]}}, "dielectric_response": {"method": "Perturbation theory in r²SCAN+rVV10 by our DFT code, on a shifted 2×2×2 mesh, with the ions' part from the harmonic modes at Γ. One soft mode can dominate that part in a cell.", "known_error": "These weren't themselves checked against measurements. In 356 oxide cells both constants were a median 2% above those of a method in VASP, whose static constant erred by about 25% against measured oxides. That one was 1.6 to 1.8 times too high for five of nine films with much La or Zr, and only 0.4 to 0.6 of the four highest measured constants, those of Nb₂O₅, SrTa₂O₆, LaLuO₃ and a bismuth borate.", "electronic_dielectric_constant": 3.78, "static_dielectric_constant": 32.6, "mean_born_charges_e": {"Al": 3.44, "O": -2.35, "Ta": 5.81, "Zr": 5.18}}, "run_times": ["r²SCAN+rVV10 relaxation, perturbation theory with a field and Allen–Feldman sums in our DFT code (102 atoms): 621 s on 16 vCPUs (AMD EPYC)."]}